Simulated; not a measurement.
{"formula": "CH3O7PrS", "space_group": "P4_3", "property": "electric field gradients and quadrupole couplings", "method": {"name": "r²SCAN+rVV10", "program": "our DFT code", "known_error": "In our tests on 74 crystals, 83 quadrupole couplings of various elements lay typically 10% from the measured ones, and within 25% four times in five, though small ones can be far off."}, "notes": ["The gradients are for atoms at rest. Vzz is the tensor's principal value of largest size. A coupling is the size of eQVzz/h, for the isotope's tabulated quadrupole moment Q (Stone, IAEA, INDC(NDS)-0833, 2021). A site's number counts its element's sites in the structure's order.", "Our tests had no ²H. Where water or a CH₃, NH₃ or NH₄ group turns, a measured coupling is an average, and can be far smaller.", "Any hyperfine field from the 4f moments of Pr is left out.", "The remaining notes are on the crystal's structure and ground state.", "Pr is calculated as trivalent, with its 4f electrons held in the core, so their moment and levels are left out. Its PAW file is pslibrary's, regenerated with an added f projector that was set by agreement with VASP.", "Pr's filled 4f level can really lie above the anions' bands, and narrow the gap greatly.", "The gap in r²SCAN+rVV10 is usually too narrow, unless a real 4f level lies inside it."], "structure": {"cell": {"a": 6.903, "c": 11.646}, "sites": [["Pr", "4a", 0.1092, 0.3533, 0], ["H", "4a", 0.0039, 0.8348, 0.9575], ["H", "4a", 0.1715, 0.5944, 0.7739], ["H", "4a", 0.3728, 0.5363, 0.8206], ["C", "4a", 0.0913, 0.8434, 0.0359], ["S", "4a", 0.2567, 0.384, 0.3106], ["O", "4a", 0.0084, 0.8577, 0.3227], ["O", "4a", 0.1363, 0.3259, 0.2116], ["O", "4a", 0.1352, 0.4662, 0.4015], ["O", "4a", 0.1366, 0.6909, 0.0882], ["O", "4a", 0.2108, 0.6441, 0.6058], ["O", "4a", 0.2392, 0.5618, 0.8445], ["O", "4a", 0.3998, 0.5336, 0.2744]], "relaxed_in": "r²SCAN+rVV10", "starting_structure": "a measured one from the Crystallography Open Database"}, "values": {"sites": {"Pr": {"Vzz_1e21_V_per_m2": null}, "H1": {"Vzz_1e21_V_per_m2": 2.58, "asymmetry": 0.04, "isotope": "2H", "quadrupole_coupling_size_MHz": 0.178, "highest_NQR_line_MHz": 0.135}, "H2": {"Vzz_1e21_V_per_m2": 3.88, "asymmetry": 0.1, "isotope": "2H", "quadrupole_coupling_size_MHz": 0.268, "highest_NQR_line_MHz": 0.208}, "H3": {"Vzz_1e21_V_per_m2": 3.45, "asymmetry": 0.13, "isotope": "2H", "quadrupole_coupling_size_MHz": 0.238, "highest_NQR_line_MHz": 0.186}, "C": {"Vzz_1e21_V_per_m2": 4.5, "asymmetry": 0.56}, "S": {"Vzz_1e21_V_per_m2": 0.77, "asymmetry": 0.73, "isotope": "33S", "quadrupole_coupling_size_MHz": 1.29, "highest_NQR_line_MHz": 0.699}, "O1": {"Vzz_1e21_V_per_m2": -10.4, "asymmetry": 0.74, "Vzz_axis": "at 89° to its shortest bond (to C)", "isotope": "17O", "quadrupole_coupling_size_MHz": 6.43, "highest_NQR_line_MHz": 1.77}, "O2": {"Vzz_1e21_V_per_m2": 13.3, "asymmetry": 0.08, "Vzz_axis": "towards a neighbouring S", "isotope": "17O", "quadrupole_coupling_size_MHz": 8.23, "highest_NQR_line_MHz": 2.47}, "O3": {"Vzz_1e21_V_per_m2": 13.7, "asymmetry": 0.07, "Vzz_axis": "towards a neighbouring S", "isotope": "17O", "quadrupole_coupling_size_MHz": 8.46, "highest_NQR_line_MHz": 2.54}, "O4": {"Vzz_1e21_V_per_m2": -10.7, "asymmetry": 0.62, "Vzz_axis": "at 89° to its shortest bond (to C)", "isotope": "17O", "quadrupole_coupling_size_MHz": 6.6, "highest_NQR_line_MHz": 1.86}, "O5": {"Vzz_1e21_V_per_m2": 13.4, "asymmetry": 0.13, "Vzz_axis": "towards a neighbouring S", "isotope": "17O", "quadrupole_coupling_size_MHz": 8.32, "highest_NQR_line_MHz": 2.49}, "O6": {"Vzz_1e21_V_per_m2": -13.4, "asymmetry": 0.77, "Vzz_axis": "at 87° to the line to its nearest atom, an H", "isotope": "17O", "quadrupole_coupling_size_MHz": 8.29, "highest_NQR_line_MHz": 2.28}, "O7": {"Vzz_1e21_V_per_m2": 13.6, "asymmetry": 0.25, "Vzz_axis": "towards a neighbouring S", "isotope": "17O", "quadrupole_coupling_size_MHz": 8.42, "highest_NQR_line_MHz": 2.5}}}, "ground_state": {"method": "r²SCAN+rVV10", "program": "our DFT code", "energy_above_hull_meV_per_atom": 25, "magnetic_order_without_4f_moments": "none"}, "notes_on_the_results": {"notes": ["In 10²¹ V/m², Vzz comes out as −9.22 (asymmetry 0.61) at Pr. That isn't given as a value, since the 4f electrons are frozen as a round shell, which leaves out their own gradient.", "By Löwdin's projections, O3's p orbital along the axis of Vzz holds 1.45 electrons, and the two across it 1.79 each on average; O5's p orbital along the axis of Vzz holds 1.44 electrons, and the two across it 1.78 each on average; O7's p orbital along the axis of Vzz holds 1.44 electrons, and the two across it 1.78 each on average. These counts move charge from anions to cations, so they compare only between sites with like neighbours, and to about 0.03 electron. In our tests such counts followed large changes of a gradient, but not always those of about 10%."]}, "run_times": {"this_property": ["Our DFT code, r²SCAN+rVV10 single point with electric field gradients (52 atoms, 64 k-points): 29 s on 16 vCPUs (AMD EPYC).", "Our DFT code, r²SCAN+rVV10 single point (52 atoms, 64 k-points): 40 s on 16 vCPUs (AMD EPYC).", "Together these used 18 vCPU-minutes."]}}